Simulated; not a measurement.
{"title": "S in place of Si, by its depth in Si(001)-2×1, with its top layer of As", "sort": "surface segregation", "process": "epitaxy on Si from the vapour, or its doping, pretreatment or contamination", "equation": "S (deep) + Si (shallow) → S (shallow) + Si (deep)", "surface": "Si(001)-2×1, with its top layer of As: rows of dimers, eight to a cell. It is clean.", "series": [{"series": "surface segregation, as the dopant changes (crystal: Si; face: (001)-2×1; cover: none; top layers: with its top layer of As; where the dopant replaces only Si, whose outermost layer is the buried second one)", "what_changes": "the dopant", "here": "S"}, {"series": "surface segregation, as the top layers change (dopant: S; crystal: Si; face: (001)-2×1; cover: none)", "what_changes": "the top layers", "here": "with its top layer of As, where the dopant replaces only Si, whose outermost layer is the buried second one"}], "method": {"slab": "The slab has 14 atomic layers, and was built at the bulk's r²SCAN+rVV10 lattice constants. Its lowest two layers are held, as is the underside's ending of H. The top's reconstruction and cover were chosen, and weren't tested against others. The dopant was relaxed from the lattice's sites, and from those with four neighbours in the lattice also with one bond stretched. No other form, such as an interstitial, was searched for. For this record DFT relaxed all but the 64 held atoms of the slab's 256 (Si₂₀₇As₁₆H₃₂S), in a periodic cell of 15.37 by 15.37 Å at 90° (2.36 nm²) that is 32.5 Å high.", "dft": "Plane-wave PAW DFT in our DFT code, with a cutoff of 510 eV (around which the plane waves fade out), the single k-point (0.25, 0.25), Gaussian smearing of 0.02 eV and a dipole correction. Structures were converged on r²SCAN+rVV10's own forces, to 0.03 eV/Å unless a doubt says otherwise, by our optimiser, in which a learned potential only chooses the next point. Each energy is then a single point with a search for lower electronic states, magnetic ones included. The values in HSE06-D3(BJ), rev-vdW-DF2 and RPBE are such single points on r²SCAN+rVV10's structures, and not those methods' own minima or saddles. RPBE has no dispersion term, so can put a state that dispersion binds, as it does a large adsorbed molecule, far too high. The values on a finer k-mesh are single points on the same structures. VASP 6.6.1 repeated r²SCAN+rVV10's single points, with its own PAW datasets and a cutoff of 600 eV.", "search": "Each slab was relaxed by DFT from the built lattice, with no search for rebuilt forms, so a lower form may exist."}, "known_errors": ["This sort of step missed our check against measurements. Against 6 measured segregation enthalpies on Si(001) and Ge(001), r²SCAN+rVV10 was off by 0.29 eV on average (53% of their mean size), and too low in 4. On the same structures the error was 0.30 eV (53%) in HSE06-D3(BJ), 0.26 eV (47%) in rev-vdW-DF2, 0.28 eV (51%) in RPBE. Of 9 differences over 0.3 eV between those cases, r²SCAN+rVV10 had the right sign in 8, and was off by 0.39 eV (72%) on average. The references are all one laboratory's, from growth that may not have reached equilibrium, and no compound was checked.", "On our structures, mostly of non-metals, VASP's single points repeated 133 of r²SCAN+rVV10's barriers to 0.008 eV on average (1% of their mean size), and 159 reaction energies to 0.012 eV (1%). A finer k-mesh moved such values by under 0.01 eV on average (under 1%), and by 0.17 eV at most.", "Segregation energies can depend more on the k-mesh than that average, where the dopant gives a carrier. A dopant can also give its carrier to the surface's own states, and its energy then needn't have levelled off by the deep reference's layer.", "Energies are electronic ones, extrapolated to no smearing, with no zero-point, thermal or entropy terms and no spin–orbit coupling. They hold for this slab and coverage, and the slab's size wasn't varied for this case."], "doubts": ["Some of these results are doubtful; see the notes after them."], "values": [{"quantity": "segregation energy to the second atomic layer", "definition": "The neutral slab's energy with the S atom there, less that with it in the ninth atomic layer, so it's negative where the shallower site is favoured. There is one S atom to 236 Å² of the face, so neither state is the dilute bulk's.", "eV": {"r²SCAN+rVV10": -0.5, "HSE06-D3(BJ)": -0.6, "rev-vdW-DF2": -0.29, "RPBE": -0.41, "r²SCAN+rVV10 on a finer k-mesh": -0.47}, "agreement": "The slab's 3 methods with dispersion agree on the sign, and span 0.31 eV, or 62% of r²SCAN+rVV10's value. RPBE, without dispersion, has the same sign as r²SCAN+rVV10."}, {"quantity": "segregation energy to the third atomic layer (between the dimer rows)", "definition": "As for the value before, at this site.", "eV": {"r²SCAN+rVV10": 0.02, "HSE06-D3(BJ)": -0.16, "rev-vdW-DF2": 0.01, "RPBE": -0.01, "r²SCAN+rVV10 on a finer k-mesh": 0.04, "r²SCAN+rVV10 in VASP": 0.01}, "agreement": "The slab's 3 methods with dispersion lie on both sides of zero, and span 0.18 eV."}, {"quantity": "segregation energy to the third atomic layer (under a dimer row)", "definition": "As for the value before, at this site.", "eV": {"r²SCAN+rVV10": -0.19, "HSE06-D3(BJ)": -0.3, "rev-vdW-DF2": -0.15, "RPBE": -0.18, "r²SCAN+rVV10 on a finer k-mesh": -0.17, "r²SCAN+rVV10 in VASP": -0.2}, "agreement": "The slab's 3 methods with dispersion agree on the sign, and span 0.15 eV, or 79% of r²SCAN+rVV10's value. RPBE, without dispersion, has the same sign as r²SCAN+rVV10."}, {"quantity": "segregation energy to the fourth atomic layer (between the dimer rows)", "definition": "As for the value before, at this site.", "eV": {"r²SCAN+rVV10": -0.02, "HSE06-D3(BJ)": -0.12, "rev-vdW-DF2": 0.12, "RPBE": 0.01, "r²SCAN+rVV10 on a finer k-mesh": 0.0}, "agreement": "The slab's 3 methods with dispersion disagree on the sign, and span 0.24 eV."}, {"quantity": "segregation energy to the fourth atomic layer (under a dimer row)", "definition": "As for the value before, at this site.", "eV": {"r²SCAN+rVV10": 0.01, "HSE06-D3(BJ)": -0.1, "rev-vdW-DF2": 0.07, "RPBE": 0.13, "r²SCAN+rVV10 on a finer k-mesh": 0.0, "r²SCAN+rVV10 in VASP": 0.01}, "agreement": "The slab's 3 methods with dispersion disagree on the sign, and span 0.17 eV."}, {"quantity": "segregation energy to the sixth atomic layer", "definition": "As for the value before, at this site.", "eV": {"r²SCAN+rVV10": -0.02, "HSE06-D3(BJ)": -0.05, "rev-vdW-DF2": -0.01, "RPBE": 0.0, "r²SCAN+rVV10 on a finer k-mesh": -0.02, "r²SCAN+rVV10 in VASP": -0.02}, "agreement": "The slab's 3 methods with dispersion agree on the sign, and span 0.04 eV."}], "notes": ["HSE06-D3(BJ)'s values are less sure, since the program warned of the state “S in the fourth atomic layer (between the dimer rows)”, the state “S in the fourth atomic layer (under a dimer row)” and the state “S in the sixth atomic layer” (dispersion reference change, gap may close)."], "states": {"about": "All of these are r²SCAN+rVV10's, unless a key names another method. An atom's number is its place in the cell, and a bonded neighbour is any atom within about 1.3 times the sum of the covalent radii, which at a saddle can be a mere contact. Bader's charges are left out where their basins were doubtful, and on a slab with covalent bonds between like atoms, where their signs can mislead. Löwdin's are on another scale, and are too positive by the electrons that their orbitals miss, as their mean shows. Atoms' moments are Hirshfeld's. A slab's gap and edges are those of the whole thin slab at its k-points, surface states and underside included, so they aren't the material's own. Those points omit Γ, so they can overstate even the slab's gap, and serve only to compare states. The dipole is the whole cell's, and is positive where its positive end is on top.", "each": [{"state": "S in the second atomic layer", "formula": "Si₂₀₇As₁₆H₃₂S", "forms_relaxed_by_dft": 5, "bonded_neighbours_Å": {"S23": "Si38 2.22, Si39 2.22"}, "loewdin_charges_e": {"S23": -0.21, "mean of all atoms": 0.04}, "moments_muB": {"cell": 0.0, "As7": 0.59, "As11": -0.59}, "gap_eV": {"r²SCAN+rVV10": 1.03, "HSE06-D3(BJ)": 1.45}, "band_edges_from_the_vacuum_eV": {"r²SCAN+rVV10": {"highest_filled": -5.44, "lowest_empty": -4.41}, "HSE06-D3(BJ)": {"highest_filled": -5.64, "lowest_empty": -4.19}}, "dipole_e_Å": -0.71, "positions_Å": "S23 7.62 5.77 23.08; Si38 5.73 5.77 21.91; Si39 9.45 5.77 21.81"}, {"state": "S in the third atomic layer (between the dimer rows)", "formula": "Si₂₀₇As₁₆H₃₂S", "forms_relaxed_by_dft": 3, "bonded_neighbours_Å": {"S38": "Si22 2.31, Si54 2.31, Si58 2.31"}, "loewdin_charges_e": {"S38": -0.08, "mean of all atoms": 0.04}, "gap_eV": {"r²SCAN+rVV10": 0.58, "HSE06-D3(BJ)": 0.87}, "band_edges_from_the_vacuum_eV": {"r²SCAN+rVV10": {"highest_filled": -5.04, "lowest_empty": -4.47}, "HSE06-D3(BJ)": {"highest_filled": -5.14, "lowest_empty": -4.27}}, "dipole_e_Å": -0.83, "positions_Å": "Si22 3.56 5.77 23.08; S38 5.47 5.77 21.79; Si54 5.69 3.81 20.58; Si58 5.70 7.72 20.58"}, {"state": "S in the third atomic layer (under a dimer row)", "formula": "Si₂₀₇As₁₆H₃₂S", "forms_relaxed_by_dft": 3, "bonded_neighbours_Å": {"S39": "Si59 2.27, Si55 2.27, Si24 2.28"}, "loewdin_charges_e": {"S39": -0.09, "mean of all atoms": 0.04}, "gap_eV": {"r²SCAN+rVV10": 0.66, "HSE06-D3(BJ)": 0.94}, "band_edges_from_the_vacuum_eV": {"r²SCAN+rVV10": {"highest_filled": -5.12, "lowest_empty": -4.46}, "HSE06-D3(BJ)": {"highest_filled": -5.2, "lowest_empty": -4.26}}, "dipole_e_Å": -0.87, "positions_Å": "Si24 11.34 5.77 23.17; S39 9.63 5.77 21.65; Si55 9.64 3.88 20.40; Si59 9.64 7.66 20.40"}, {"state": "S in the fourth atomic layer (between the dimer rows)", "formula": "Si₂₀₇As₁₆H₃₂S", "forms_relaxed_by_dft": 3, "bonded_neighbours_Å": {"S58": "Si74 2.24, Si75 2.24"}, "loewdin_charges_e": {"S58": -0.2, "mean of all atoms": 0.04}, "moments_muB": {"cell": 0.0, "Si42": 0.39, "Si38": -0.39}, "gap_eV": {"r²SCAN+rVV10": 0.68, "HSE06-D3(BJ)": 0.96}, "band_edges_from_the_vacuum_eV": {"r²SCAN+rVV10": {"highest_filled": -5.06, "lowest_empty": -4.38}, "HSE06-D3(BJ)": {"highest_filled": -5.15, "lowest_empty": -4.18}}, "dipole_e_Å": -0.75, "positions_Å": "S58 5.77 7.68 20.33; Si74 3.92 7.69 19.06; Si75 7.61 7.69 19.06"}, {"state": "S in the fourth atomic layer (under a dimer row)", "formula": "Si₂₀₇As₁₆H₃₂S", "forms_relaxed_by_dft": 3, "bonded_neighbours_Å": {"S59": "Si43 2.32, Si39 2.32, Si75 2.46, Si76 2.51"}, "loewdin_charges_e": {"S59": -0.06, "mean of all atoms": 0.04}, "gap_eV": {"r²SCAN+rVV10": 0.31, "HSE06-D3(BJ)": 0.46}, "band_edges_from_the_vacuum_eV": {"r²SCAN+rVV10": {"highest_filled": -4.5, "lowest_empty": -4.19}, "HSE06-D3(BJ)": {"highest_filled": -4.45, "lowest_empty": -3.99}}, "dipole_e_Å": -0.5, "positions_Å": "Si39 9.60 5.78 21.70; Si43 9.60 9.60 21.70; S59 9.59 7.69 20.38; Si75 7.44 7.69 19.18; Si76 11.79 7.69 19.17"}, {"state": "S in the sixth atomic layer", "formula": "Si₂₀₇As₁₆H₃₂S", "forms_relaxed_by_dft": 3, "bonded_neighbours_Å": {"S87": "Si102 2.35, Si71 2.40, Si75 2.40, Si103 2.71"}, "loewdin_charges_e": {"S87": -0.1, "mean of all atoms": 0.04}, "gap_eV": {"r²SCAN+rVV10": 0.4, "HSE06-D3(BJ)": 0.56}, "band_edges_from_the_vacuum_eV": {"r²SCAN+rVV10": {"highest_filled": -4.68, "lowest_empty": -4.27}, "HSE06-D3(BJ)": {"highest_filled": -4.62, "lowest_empty": -4.06}}, "dipole_e_Å": -0.61, "positions_Å": "Si71 7.55 3.79 19.25; Si75 7.55 7.75 19.26; S87 7.56 5.77 17.90; Si102 5.70 5.77 16.46; Si103 9.79 5.76 16.36"}, {"state": "S in the ninth atomic layer", "formula": "Si₂₀₇As₁₆H₃₂S", "forms_relaxed_by_dft": 3, "bonded_neighbours_Å": {"S139": "Si122 2.40, Si151 2.43, Si155 2.43, Si123 2.58"}, "loewdin_charges_e": {"S139": -0.11, "mean of all atoms": 0.04}, "gap_eV": {"r²SCAN+rVV10": 0.4, "HSE06-D3(BJ)": 0.55}, "band_edges_from_the_vacuum_eV": {"r²SCAN+rVV10": {"highest_filled": -4.72, "lowest_empty": -4.32}, "HSE06-D3(BJ)": {"highest_filled": -4.66, "lowest_empty": -4.11}}, "dipole_e_Å": -0.72, "positions_Å": "Si122 5.72 7.69 15.11; Si123 9.77 7.68 15.26; S139 7.68 7.69 13.73; Si151 7.68 5.69 12.34; Si155 7.67 9.68 12.34"}]}, "notes_on_the_results": {"doubts": ["As DFT relaxed the state “S in the second atomic layer”, As7–S23 and As11–S23 parted.", "As DFT relaxed the state “S in the third atomic layer (between the dimer rows)”, Si23–S38 parted.", "The slab is bonded otherwise in the state “S in the second atomic layer” than in “S in the ninth atomic layer” (As7–S23 and As11–S23 parted), so the energy between them includes that rebuilding.", "The slab is bonded otherwise in the state “S in the third atomic layer (between the dimer rows)” than in “S in the ninth atomic layer” (Si23–S38 parted), so the energy between them includes that rebuilding.", "The slab is bonded otherwise in the state “S in the third atomic layer (under a dimer row)” than in “S in the ninth atomic layer” (Si23–S39 parted), so the energy between them includes that rebuilding.", "In the state “S in the fourth atomic layer (between the dimer rows)”, Si38–S58 has opened to 2.89 Å and Si42–S58 has opened to 2.90 Å, so the dopant doesn't have all of that site's bonds.", "In the deep reference the dopant's electrons are spread out, while with the dopant in a shallower site they're trapped on one or two other atoms. That value includes this trapping, which a hybrid tends to favour."]}, "run_times": ["r²SCAN+rVV10 relaxation in our DFT code, with the learned potential PET-MAD choosing the steps, 30 runs (256 atoms): 268 to 1,575 s each on 16 vCPUs (AMD EPYC, Intel Xeon).", "r²SCAN+rVV10 single point in our DFT code, with a search for lower electronic states, 22 runs (256 atoms): 310 to 1,445 s each on 16 vCPUs (AMD EPYC, AMD EPYC 9755, Intel Xeon, Intel Xeon 6975P-C).", "a run of our DFT code that needed more memory, 8 runs (256 atoms): 224 to 504 s each on 16 vCPUs (AMD EPYC, AMD EPYC 9755, Intel Xeon 6975P-C).", "r²SCAN+rVV10 single point in our DFT code, with a search for lower electronic states, 11 runs (256 atoms): 273 to 4,002 s each on 32 vCPUs (AMD EPYC, Intel Xeon).", "rev-vdW-DF2 single point in our DFT code, with a search for lower electronic states, 7 runs (256 atoms): 157 to 1,319 s each on 16 vCPUs (AMD EPYC, Intel Xeon).", "RPBE single point in our DFT code, with a search for lower electronic states, 7 runs (256 atoms): 160 to 814 s each on 16 vCPUs (AMD EPYC, Intel Xeon).", "HSE06-D3(BJ) single point in our DFT code, with a search for lower electronic states, 7 runs (256 atoms): 38 to 45 s each on one H100.", "a run of our DFT code that needed more memory, 3 runs (256 atoms): 1,274 to 3,177 s each on 60 vCPUs (AMD EPYC, Intel Xeon).", "r²SCAN+rVV10 single point in our DFT code, with a search for lower electronic states, 4 runs (256 atoms): 621 to 4,391 s each on 60 vCPUs (AMD EPYC, Intel Xeon)."]}